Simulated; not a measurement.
{"formula": "CsReOF6", "space_group": "P2_1/c", "property": "refractive index and optical absorption", "method": {"name": "r²SCAN by independent particles, moved to HSE06's gap, without excitons, local fields, phonons or spin–orbit coupling", "program": "dft", "known_error": "In our tests on 54 crystals with direct gaps over 1.2 eV, it missed the refractive index measured below the gap by 3% on average, while Abbe numbers were about a quarter too high, and absorption near the edge was often only half the measured."}, "notes": ["If p, d or f levels of Re form a band edge, spin–orbit coupling mixes them, which can brighten a weak or forbidden transition, though not one that parity forbids.", "The onsets share the error of HSE06's gap. In our tests on 35 oxides of early transition metals to which it gave over 4 eV, HSE06's gap was always wider than the measured one, mostly an edge of absorption, by 1.0 eV on average.", "The remaining notes are on the crystal's structure and ground state.", "The gap of a halide in r²SCAN is typically 25 to 35% too narrow, by our tests.", "With spin–orbit coupling a gap in r²SCAN is usually too narrow, so it needn't be nearer the real one than the gap without."], "caution": "Some of these results are doubtful; see the notes after them.", "values": {"refractive_index_at_long_wavelengths": 1.65, "electronic_permittivity": 2.71, "refractive_index_at_589_nm": 1.67, "refractive_index_at_589_nm_by_polarisation": {"at 44° from a": 1.62, "along b": 1.62, "at 42° from c": 1.77}, "birefringence_at_long_wavelengths": 0.138, "birefringence_at_589_nm": 0.153, "abbe_number": 38, "onset_of_direct_absorption_at_1_per_μm_eV": 5.17, "onset_above_band_gap_eV": 0.01, "onset_of_direct_absorption_at_10_per_μm_eV": 6.0, "direct_absorption_at_589_nm_per_μm": 0, "efficiency_of_an_ideal_solar_cell_0.5_μm_thick_by_direct_absorption_percent": 0.0}, "structure": {"cell": {"a": 8, "b": 7.17, "c": 10.706, "beta": 92.62}, "sites": [["Cs", "4e", 0.2134, 0.2325, 0.496], ["Re", "4e", 0.2809, 0.7069, 0.7464], ["O", "4e", 0.4195, 0.7335, 0.6349], ["F", "4e", 0.1095, 0.6123, 0.6328], ["F", "4e", 0.1239, 0.6673, 0.8754], ["F", "4e", 0.1435, 0.5901, 0.1915], ["F", "4e", 0.2949, 0.0606, 0.2437], ["F", "4e", 0.3502, 0.579, 0.3393], ["F", "4e", 0.4456, 0.6299, 0.87]], "relaxed_in": "r²SCAN", "starting_structure": "a calculated one from the Materials Project"}, "ground_state": {"method": "r²SCAN", "program": "dft", "energy_above_hull_meV_per_atom": 0, "magnetic_order": "none"}, "notes_on_the_results": {"notes": ["Every transition is moved up by 1.49 eV, which makes the least direct gap 5.16 eV, as in HSE06. That is also its band gap.", "The transition across r²SCAN's least direct gap, at Γ, is forbidden or nearly so: its Kane energy 2|p|²/m is under 0.01 eV. The first transition at that point whose mean Kane energy is 1 eV or more lies 1.34 eV higher.", "The polarisations' onsets lie close together: their spread, from where one reaches 1 per μm to where all do, is 0.03 eV.", "Up to 12 eV, the mean ε₂, smoothed by 0.1 eV, has 6 peaks, of which the lowest in energy and the most prominent are 1.7 at 6.1 eV, 7.8 at 6.7 eV, 1.2 at 7.7 eV and 4.6 at 9.9 eV.", "Spin–orbit coupling, which is left out, narrows the least direct gap by 0.14 eV, and may move the onsets by as much.", "The remaining notes are on the crystal's structure and ground state.", "The crystal's relaxation moved far from the starting structure.", "The ground state's band edges weren't searched for again with spin–orbit coupling, so its gap with that may be too wide."]}, "run_times": {"this_property": ["HSE06 single point with band energies (36 atoms, 12 k-points, bands at 7 k-points): 30 s on 16 vCPUs (AMD EPYC).", "r²SCAN single point with independent-particle optics (36 atoms, 36 k-points, 18-point k-mesh for the optics, 287 bands, k·p interpolation between the k-points): 27 s on 16 vCPUs (AMD EPYC).", "r²SCAN single point with independent-particle optics (36 atoms, 36 k-points, 1 k-point for the optics, 88 empty bands): 22 s on 16 vCPUs (AMD EPYC).", "Together these used 21 vCPU-minutes."]}}